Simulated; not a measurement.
{"formula": "SrO", "space_group": "Fm-3m", "property": "point defect", "of": {"defect": "Li on Sr's site"}, "method": {"name": "r²SCAN supercell at one k-point, searched from several starting structures in PBEsol, corrected for its size, and set against HSE06's band edges", "program": "VASP 6.6.1, with our DFT code for the band edges and the permittivity, and pydefect 0.10.1 for the correction", "known_error": "Twenty-four acceptors' levels were 0.26 eV from measured ones on average, and mostly too deep, and localised holes were up to 0.8 eV too deep; formation energies were 0.5 eV off for Schottky and Frenkel pairs, nearly all in halides, and a like calculation of neutral oxygen vacancies was 0.8 eV off."}, "notes": ["Charges from +1 to −1 were calculated, in a supercell of 54 atoms whose images lie 10.9 Å apart. There, at one mean-value k-point, away from Γ, VASP relaxed eight defect structures with PBEsol, and then, with r²SCAN, the best at each charge that the defect held. A relaxation stops, often at its first step in the second functional, once it is predicted to gain under 4 meV more in the first or 8 meV in the second, and that gain is counted. One that runs out of steps may have up to 50 meV left. The size correction (after Kumagai and Oba) uses a static permittivity of 17.0.", "Places off the site weren't searched at a charge of −1, and so small an ion may lie lower at one. Only the nearest neighbours are listed, so longer bonds may be left out. HSE06 often makes so wide a gap too narrow, by a few tenths of an eV or, in the widest, by over 2 eV, so levels may lie further from one edge or both than is given, and one just inside the true gap may be missed. The edges' error also passes into the formation energies of charged states, and of those with a shallow or localised carrier.", "The remaining notes are on the crystal's structure and ground state.", "The gap in r²SCAN is typically 20 to 30% too narrow, by our tests."], "caution": "Some of these results are doubtful; see the notes after them.", "structure": {"cell": {"a": 5.16}, "sites": [["Sr", "4a", 0, 0, 0], ["O", "4b", 0.5, 0.5, 0.5]], "relaxed_in": "r²SCAN", "starting_structure": "a measured one from the Crystallography Open Database"}, "values": {"host_band_gap_eV": 4.8, "stable_charges": [0, -1], "further_charges_may_be_stable": true, "transition_levels": [{"charges": "0/-1", "above_valence_band_eV": 0.96, "below_conduction_band_eV": 3.84, "kind": "hole localised at the defect"}], "formation_energy_with_fermi_level_at_valence_band_top_eV": {"+1": 2.24, "0": 1.93, "-1": 2.89}, "formation_energy_with_fermi_level_in_mid_gap_eV": 0.49, "growth_for_these_energies": {"favours_the_defect": "most", "chemical_potentials_from_elements_at_0_K_eV": {"Li": -2.42, "Sr": -4.85}, "in_equilibrium_with": ["O₂ gas at 1000 K and 1 bar", "solid Li₂O from the Materials Project"]}, "unpaired_electrons": {"0": 1, "-1": 0}, "capture_of_a_carrier": {"charge_before": 0, "captures": "electron", "zero_phonon_line_eV": 3.84, "relaxation_energy_eV": 0.87, "mean_phonon_energy_meV": 41, "huang_rhys_factor": 21.5, "classical_barrier_to_nonradiative_capture_eV": 2.54, "emission_peak_if_radiative_eV": 2.97, "emission_width_at_300_K_eV": 0.55}}, "ground_state": {"method": "r²SCAN", "program": "our DFT code", "energy_above_hull_meV_per_atom": 0, "magnetic_order": "none"}, "notes_on_the_results": {"notes": ["Aligned by the mean electrostatic potential, HSE06's valence-band top lies 0.74 eV below r²SCAN's, and its conduction-band bottom 0.31 eV above r²SCAN's, whose gap is 3.75 eV with the supercell's settings. Unless it is said below, a deep level stays put while those edges move, so its depth changes by that edge's shift.", "At the level (0/−1) the hole is localised on a single O (one with 5 Sr neighbours). Its energy is taken from the orbital that it empties, in the distorted cell with that orbital filled, since r²SCAN would spread it out, and moves with the valence-band top from r²SCAN to HSE06. It isn't known whether the defect can turn positive, since no starting structure put a second hole into the first one's distortion.", "At a charge of −1, it has 4 O at 2.12 to 2.74 Å, where Sr had 6 O at 2.58 Å, and lies 0.6 Å off the site. At a charge of 0 the defect has the localised hole. 79% of its orbital is on one O. The O's 5 bonds to Sr, of 2.50 to 2.55 Å, change by between −0.01 and +0.10 Å. Farther out, one Li at 2.71 Å moves most, by 0.45 Å outwards.", "At a charge of +1 it or the atoms near it can rearrange, but the best such structure that was found misses being stable by 0.31 eV where it comes nearest: it has 5 O at 1.97 to 2.75 Å, where Sr had 6 O at 2.58 Å, and lies 0.3 Å off the site, and 2 O atoms have moved 1.1 Å towards the defect's site.", "At a charge of 0 the defect can capture an electron from the conduction-band bottom, which frees 3.84 eV. The atoms then move, by 2.4 amu^½ Å in mass-weighted distance, and give 0.87 eV to phonons, so the emission peaks at 2.97 eV. Of that relaxation, 0.43 eV is the correction for the cell's size, mostly for the ions' polarisation beyond it. The motion and its forces are only those within the cell. By the forces that set off that motion, the phonons' mean energy is 41 meV, and so the Huang–Rhys factor is 21. That makes the band 0.44 eV wide at half its height in the cold, and 0.55 eV at 300 K. The two states' parabolas cross 2.5 eV up, which is the classical barrier to capture without light. Any error in HSE06's gap passes into these energies. Stiff modes rule the phonons' mean energy, so the Huang–Rhys factor is a lower bound. In our tests in GaN, this method's emission peaks were 0.15 to 0.9 eV too low.", "By this method a hole also traps itself in the perfect crystal, by 0.36 eV, so no more than the rest of its depth binds it to the defect.", "O₂ is taken as no richer than at 1000 K and 1 bar, and all else is at 0 K. With the Fermi level less than 1.91 eV below the conduction-band bottom its energy is below zero, so it would form until it had pushed the Fermi level back.", "The remaining notes are on the crystal's structure and ground state.", "Learned potentials relaxed some other structures of this formula and put them higher, and DFT didn't calculate them, so one may still be lower."]}, "run_times": {"this_property": ["Our DFT code, r²SCAN single point (2 atoms, 7×7×7 k-mesh): 2 s on 4 vCPUs (AMD EPYC).", "Our DFT code, HSE06 single point with band energies (2 atoms, 5×5×5 k-mesh, bands at 2 k-points): 4 s on 16 vCPUs (AMD EPYC).", "Our DFT code, r²SCAN single point with band energies (2 atoms, 8×8×8 k-mesh, bands at 4 k-points): 2 s on 4 vCPUs (AMD EPYC).", "Our DFT code, r²SCAN DFPT Γ-point phonons, permittivity and Born charges with their ground state (2 atoms, 7×7×7 k-mesh, 7×7×7 k-mesh for the density and further k-points of its own for the field's response): 7 s on 4 vCPUs (AMD EPYC).", "pydefect, finite-size charge corrections, 16 runs: 2 to 4 s each on 4 vCPUs, summing to 42 s.", "Its runs, timed or not, include those on the perfect crystal, and any on an element, but not those behind its hull of competing phases."]}}